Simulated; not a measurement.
{"formula": "Hf2TiNi4Sb4", "space_group": "I-42m", "property": "infrared spectrum", "method": {"name": "r²SCAN, from the harmonic vibrations at Γ and the Born charges", "program": "dft", "known_error": "In our tests of r²SCAN on 200 measured infrared and Raman lines of 41 crystals, half of the frequencies were within 1.6% and nine in ten within 7%, soft ones worst, but no intensity was compared with a measurement."}, "notes": ["By symmetry, the optical modes are 3A1 + 2B1, seen in Raman spectra alone; 5B2 + 9E, seen in both Raman and infrared spectra; and 2A2, seen in neither.", "Only a few kinds of bond are examined in naming a mode's motion, so it may also stretch others.", "The lines are at their harmonic, transverse frequencies. Stability away from Γ wasn't calculated. Intensities are areas, averaged over directions and for a mole of the formula as it's written. A relative one has the largest as 100, and is null where symmetry forbids the line. Brackets give the direction of the field that is absorbed. Only the main shares of the kinetic energy are given.", "The values leave out spin–orbit coupling."], "caution": "The crystal's structure or ground state is in some doubt; see the notes after the results.", "values": {"infrared_active_lines": 14, "strongest_line_cm-1": 257, "its_intensity_km_per_mol": 889, "total_intensity_km_per_mol": 2839, "highest_polar_longitudinal_frequency_cm-1": 272, "lines": [{"frequency_cm-1": 97, "symmetry": "E (⊥ c)", "relative_intensity": 0, "raman_active": true, "kinetic_energy": "Hf 56%, Sb 41%"}, {"frequency_cm-1": 108, "symmetry": "B2 (∥ c)", "relative_intensity": 0, "raman_active": true, "kinetic_energy": "Sb 63%, Hf 30%"}, {"frequency_cm-1": 112, "symmetry": "E (⊥ c)", "relative_intensity": 0, "raman_active": true, "kinetic_energy": "Sb 75%, Hf 22%"}, {"frequency_cm-1": 112, "symmetry": "A1", "relative_intensity": null, "raman_active": true, "kinetic_energy": "Sb 90%"}, {"frequency_cm-1": 126, "symmetry": "E (⊥ c)", "relative_intensity": 0, "raman_active": true, "kinetic_energy": "Sb 72%"}, {"frequency_cm-1": 141, "symmetry": "B1", "relative_intensity": null, "raman_active": true, "kinetic_energy": "Hf 94%"}, {"frequency_cm-1": 164, "symmetry": "E (⊥ c)", "relative_intensity": 6, "raman_active": true, "kinetic_energy": "Ni 45%, Hf 32%, Sb 21%"}, {"frequency_cm-1": 166, "symmetry": "A2", "relative_intensity": null, "raman_active": false, "kinetic_energy": "Sb 80%, Ni 20%"}, {"frequency_cm-1": 171, "symmetry": "E (⊥ c)", "relative_intensity": 0, "raman_active": true, "kinetic_energy": "Ni 44%, Sb 38%"}, {"frequency_cm-1": 194, "symmetry": "B2 (∥ c)", "relative_intensity": 28, "raman_active": true, "kinetic_energy": "Ni 75%", "motion": "stretches Ni–Sb"}, {"frequency_cm-1": 203, "symmetry": "B2 (∥ c)", "relative_intensity": 1, "raman_active": true, "kinetic_energy": "Sb 58%, Hf 20%, Ti 20%"}, {"frequency_cm-1": 213, "symmetry": "E (⊥ c)", "relative_intensity": 13, "raman_active": true, "kinetic_energy": "Sb 50%, Ni 34%", "motion": "stretches Ni–Sb"}, {"frequency_cm-1": 219, "symmetry": "A1", "relative_intensity": null, "raman_active": true, "kinetic_energy": "Ni 92%", "motion": "stretches Ni–Sb"}, {"frequency_cm-1": 220, "symmetry": "B1", "relative_intensity": null, "raman_active": true, "kinetic_energy": "Ni 94%", "motion": "stretches Ni–Sb"}, {"frequency_cm-1": 224, "symmetry": "B2 (∥ c)", "relative_intensity": 9, "raman_active": true, "kinetic_energy": "Ni 60%, Sb 18%", "motion": "stretches Ni–Sb"}, {"frequency_cm-1": 229, "symmetry": "A1", "relative_intensity": null, "raman_active": true, "kinetic_energy": "Ni 98%", "motion": "stretches Ni–Sb"}, {"frequency_cm-1": 229, "symmetry": "E (⊥ c)", "relative_intensity": 22, "raman_active": true, "kinetic_energy": "Ni 57%, Sb 28%, Hf 15%", "motion": "stretches Ni–Sb"}, {"frequency_cm-1": 236, "symmetry": "E (⊥ c)", "relative_intensity": 75, "raman_active": true, "kinetic_energy": "Ni 69%, Sb 20%", "motion": "stretches Ni–Sb"}, {"frequency_cm-1": 243, "symmetry": "A2", "relative_intensity": null, "raman_active": false, "kinetic_energy": "Ni 80%, Sb 20%", "motion": "stretches Ni–Sb"}, {"frequency_cm-1": 246, "symmetry": "B2 (∥ c)", "relative_intensity": 64, "raman_active": true, "kinetic_energy": "Ti 47%, Ni 42%"}, {"frequency_cm-1": 257, "symmetry": "E (⊥ c)", "relative_intensity": 100, "raman_active": true, "kinetic_energy": "Ti 68%, Ni 20%"}]}, "structure": {"cell": {"a": 5.988, "c": 11.842}, "sites": [["Hf", "4d", 0, 0.5, 0.25], ["Ti", "2a", 0, 0, 0], ["Ni", "8i", 0.2344, 0.2344, 0.1264], ["Sb", "4c", 0, 0.5, 0], ["Sb", "4e", 0, 0, 0.2637]], "relaxed_in": "r²SCAN", "starting_structure": "a calculated one from the Open Quantum Materials Database"}, "ground_state": {"method": "r²SCAN", "program": "dft", "energy_above_hull_meV_per_atom": 9, "magnetic_order": "none"}, "notes_on_the_results": {"notes": ["The Born charges, as means over directions and each element's atoms, are 2.62 for Hf, 2.61 for Ti, −3.16 for Ni and 1.20 for Sb. A line's dipole needn't follow from the mean Born charges, since their principal values run from 0.84 to 1.55 for Sb.", "The remaining notes are on the crystal's structure and ground state.", "Without spin–orbit coupling, a narrow gap in r²SCAN of a compound of Sb, Te, Hg or Tl can be too wide as well as too narrow."]}, "run_times": {"this_property": ["r²SCAN DFPT Γ-point phonons, permittivity and Born charges with their ground state (11 atoms, 147 k-points, further k-points of its own for the field's response): 1.7 min on 16 vCPUs (Intel Xeon)."]}}